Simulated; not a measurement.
{"formula": "Ir4InBi12", "space_group": "Im-3", "property": "relaxed structure and formation energy", "method": {"name": "r²SCAN+rVV10", "program": "dft"}, "notes": ["A learned potential took the relaxation's first steps, and DFT finished it. No distortion of lower symmetry was looked for, except any that an order of spins or orbitals brings, so the crystal may be unstable against one.", "The values with spin–orbit coupling rest on a further run, with no atom moved. All the others leave it out. In our tests on four compounds of Pb, formation energies lay 0.12 eV per atom below measured enthalpies on average without the coupling, and 0.03 below with it.", "The hull is built from a list of measured and predicted phases of these elements, in the same method. Most of those were relaxed by a learned potential and then loosely by DFT, which in a few left the potential's cell as it was.", "In our tests the cohesive energies of 22 transition metals missed by 0.4 eV per atom on average, and a compound carries its elements' errors in proportion.", "Without spin–orbit coupling, which lowers free atoms of Tl, Pb, Bi and Po, the cohesive energy is too high.", "The states at the Fermi level are averaged over about 0.1 eV.", "The formation energy is relative to fcc Ir, fcc In and rhombohedral Bi.", "Our list of phases has no other structure of this formula, so none was compared."], "structure": {"cell": {"a": 9.729}, "sites": [["Ir", "8c", 0.25, 0.25, 0.25], ["In", "2a", 0, 0, 0], ["Bi", "24g", 0, 0.1569, 0.3352]], "relaxed_in": "r²SCAN+rVV10", "before_relaxation": {"source": "a calculated one from the Alexandria database", "space_group": "Im-3", "cell": {"a": 9.856}, "sites": [["Ir", "8c", 0.25, 0.25, 0.25], ["In", "2a", 0, 0, 0], ["Bi", "24g", 0, 0.1575, 0.3348]]}}, "values": {"formation_energy_eV_per_atom": -0.05, "energy_above_hull_meV_per_atom": 15, "cohesive_energy_eV_per_atom": 3.79, "band_gap_eV": 0.0, "states_at_fermi_level_per_eV_per_atom": 0.32, "unenhanced_sommerfeld_coefficient_mJ_per_K2_per_mol_of_atoms": 0.76, "density_g_per_cm3": 12.23, "volume_Å3_per_atom": 27.09, "magnetic_order": "none", "formation_energy_with_spin_orbit_eV_per_atom": 0.018, "band_gap_with_spin_orbit_eV": 0.0, "states_at_fermi_level_with_spin_orbit_per_eV_per_atom": 0.34, "dimensions_of_bonding": 3, "is_polar": false, "nearest_neighbours_Å": {"Ir–Bi": 2.72, "In–Bi": 3.6}, "neighbours": {"Ir": "6 Bi at 2.72 Å [octahedron, angles 86 to 94°]", "In": "12 Bi at 3.60 Å [distorted icosahedron]", "Bi": "2 Ir at 2.72 Å (126° apart), 2 Bi at 3.05 and 3.21 Å and 1 In at 3.60 Å"}, "lowest_mixture_of_other_formulas": [{"formula": "IrBi3", "space_group": "Im-3", "share_of_atoms": 0.863, "formation_energy_eV_per_atom": -0.052, "structure_is_by_analogy": true}, {"formula": "IrIn3", "space_group": "Pnma", "share_of_atoms": 0.078, "formation_energy_eV_per_atom": -0.267, "structure_is_from": "the Materials Project"}, {"formula": "Bi", "share_of_atoms": 0.059}], "energy_above_that_mixture_meV_per_atom": 15}, "notes_on_the_results": {"notes": ["The relaxed crystal is itself among the listed phases, one from Alexandria.", "No moments survive from a start with parallel spins."], "on_the_method": {"known_error": "On compounds with a large volume per atom in our tests, it missed measured formation enthalpies by 0.06 eV per atom and volumes by 1.7% on average. Its competing phases and elements may have used any of our builds. Put on one zero, their energies agreed within 0.13 meV per atom in nine of ten, but about one magnetic run in fifty ended in another state."}}, "run_times": {"relaxation_and_ground_state": ["The learned potential PET-MAD, first guess at the structure, which DFT may not use (17 atoms): 8 s on 4 vCPUs (AMD EPYC).", "r²SCAN+rVV10 single point, 2 runs (17 atoms): 15 s (3×3×3 k-mesh, spin-polarised) and 15 s (5×5×5 k-mesh, light settings) on 4 vCPUs.", "r²SCAN+rVV10 single point (17 atoms, 5×5×5 k-mesh, spin-polarised, light settings): 18 s on 16 vCPUs (Intel Xeon).", "r²SCAN+rVV10 relaxation, 2 runs (17 atoms): 5 s (6×6×6 k-mesh, 2 steps) and 11 s (5×5×5 k-mesh, 5 steps) on 16 vCPUs.", "r²SCAN+rVV10 single point with band energies (17 atoms, 5×5×5 k-mesh, bands at 35 k-points): 13 s on 16 vCPUs (Intel Xeon).", "r²SCAN+rVV10 single point with density of states (17 atoms, 4×4×4 k-mesh, 8×8×8 k-mesh for the density of states): 12 s on 16 vCPUs (Intel Xeon).", "r²SCAN+rVV10+SOC single point with density of states (17 atoms, 4×4×4 k-mesh, 8×8×8 k-mesh for the density of states): 26 s on 16 vCPUs (Intel Xeon).", "Together these used 25 vCPU-minutes."]}}